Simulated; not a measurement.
{"formula": "CsFe4HC13O13", "space_group": "Cc", "property": "orbital make-up of the electronic states", "method": {"name": "r²SCAN+rVV10, with Löwdin's projections of the states", "program": "our DFT code", "known_error": "In our tests on 61 crystals, our DFT code and VASP agreed within 0.05 eV on a centre and 1 point on a share nine times in ten, but another choice of orbitals often changes a share by 10 to 60% of itself, and typically moves a centre by 0.1 eV, or by 0.3 for an early metal's d and 0.7 for a metal's p."}, "notes": ["Our DFT code projects the states on free atoms' orbitals, made orthogonal by Löwdin's method, and our own script averages over energy, so counts and shares are approximate.", "A shell's centre is the mean energy of the middle 80% of its filled states, over all its element's atoms, and its marks are the means around their 10% and 90% points. Its count includes its share of the bonds, so a formally empty shell has one too.", "What a shell has below the lowest energy that is counted, as in the 2s bands of N, O and F, is left out, so its count can be short.", "Energies are from the valence-band top, and states are counted down to −12 eV, or −17 for Cs 5p. A shell may have gaps between its marks, so its centre is a mean and needn't be a level. Weight in a distant band can pull a mark far out, and the centre too.", "The shares of the highest filled and the lowest empty state are means over any states that are degenerate with them. Those within 0.3 eV can differ, since a flatter band nearby can outweigh that state.", "The rest of the states lies in shells that aren't named, such as most elements' outer s, or in no orbital, as between the atoms. Most metals' empty p shells aren't projected on, so their neighbours' counts and shares take in part of that weight.", "The empty d shell of Cs isn't projected on, so the other atoms' shares take in part of that weight.", "These states are calculated without spin–orbit coupling, which would split Cs 5p.", "The remaining notes are on the crystal's structure and ground state.", "The gap in r²SCAN+rVV10 is typically 20 to 30% too narrow, by our tests."], "caution": "The crystal's structure or ground state is in some doubt; see the notes after the results.", "values": {"filled_shells": {"Cs 5p": {"electrons_per_atom": 6.0, "centre_eV": -7.49, "lower_mark_eV": -8.5, "upper_mark_eV": -6.2}, "Fe 3d": {"electrons_per_atom": 6.9, "centre_eV": -2.3, "lower_mark_eV": -6.4, "upper_mark_eV": -0.6}, "H 1s": {"electrons_per_atom": 1.1, "centre_eV": -4.31, "lower_mark_eV": -7.9, "upper_mark_eV": -3.4}, "C 2p": {"electrons_per_atom": 2.2, "centre_eV": -6.29, "lower_mark_eV": -8.3, "upper_mark_eV": -2.9}, "O 2p": {"electrons_per_atom": 4.4, "centre_eV": -6.56, "lower_mark_eV": -9.4, "upper_mark_eV": -3.2}}, "shares_within_0.3_eV_of_the_valence_band_top_percent": {"Fe 3d": 55, "O 2p": 18, "C 2p": 15, "the rest": 12}, "shares_within_0.3_eV_of_the_conduction_band_bottom_percent": {"Fe 3d": 60, "C 2p": 16, "O 2p": 8, "the rest": 16}, "shares_of_the_highest_filled_state_percent": {"Fe 3d": 51, "O 2p": 21, "C 2p": 15, "the rest": 12}, "shares_of_the_lowest_empty_state_percent": {"Fe 3d": 60, "C 2p": 16, "O 2p": 8, "the rest": 17}}, "structure": {"cell": {"a": 9.373, "b": 13.875, "c": 14.816, "beta": 92.89}, "sites": [["Cs", "4a", 0.0005, 0.0473, 0.0022], ["Fe", "4a", 0.0158, 0.3293, 0.6935], ["Fe", "4a", 0.2092, 0.2874, 0.8182], ["Fe", "4a", 0.3033, 0.2523, 0.2715], ["Fe", "4a", 0.4702, 0.1267, 0.3599], ["H", "4a", 0.4915, 0.0762, 0.2612], ["C", "4a", 0.0051, 0.2303, 0.6209], ["C", "4a", 0.0246, 0.2398, 0.8047], ["C", "4a", 0.105, 0.4504, 0.9034], ["C", "4a", 0.1895, 0.3666, 0.6713], ["C", "4a", 0.1792, 0.2709, 0.356], ["C", "4a", 0.2141, 0.1556, 0.2205], ["C", "4a", 0.2357, 0.2398, 0.926], ["C", "4a", 0.2321, 0.3361, 0.1908], ["C", "4a", 0.3037, 0.1965, 0.7643], ["C", "4a", 0.3316, 0.0429, 0.3652], ["C", "4a", 0.348, 0.3755, 0.8243], ["C", "4a", 0.4369, 0.0862, 0.1178], ["C", "4a", 0.432, 0.1848, 0.4611], ["O", "4a", 0.0023, 0.1653, 0.5724], ["O", "4a", 0.0916, 0.2799, 0.4069], ["O", "4a", 0.1469, 0.0944, 0.1869], ["O", "4a", 0.1806, 0.493, 0.4374], ["O", "4a", 0.1833, 0.3892, 0.1385], ["O", "4a", 0.2436, 0.014, 0.8723], ["O", "4a", 0.2458, 0.2079, 0.9979], ["O", "4a", 0.2869, 0.3962, 0.6343], ["O", "4a", 0.3674, 0.1378, 0.7295], ["O", "4a", 0.3909, 0.0291, 0.0683], ["O", "4a", 0.4073, 0.2228, 0.5276], ["O", "4a", 0.444, 0.4272, 0.8308], ["O", "4a", 0.4617, 0.3384, 0.3179]], "relaxed_in": "r²SCAN+rVV10", "starting_structure": "a measured one from the Crystallography Open Database"}, "ground_state": {"method": "r²SCAN+rVV10", "program": "our DFT code", "energy_above_hull_meV_per_atom": 389, "magnetic_order": "none"}, "notes_on_the_results": {"notes": ["Cs 5p nowhere holds most of the states, so it has no band of its own.", "The remaining notes are on the crystal's structure and ground state.", "Its volume ends 6% smaller than in the measured structure from which it began."]}, "run_times": {"this_property": ["Our DFT code, r²SCAN+rVV10 single point with density of states (64 atoms, 48 k-points, 196-point k-mesh for the density of states): 9.4 min on 16 vCPUs (AMD EPYC)."]}}